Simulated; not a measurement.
{"material": "amorphous Si₄₈Ba₂₉Nb₂₃ oxide", "nominal_atomic_percent": {"Ba": 10.27, "Nb": 8.14, "O": 64.6, "Si": 16.99}, "how_its_cells_were_made": "The learned potential PET-MAD-S 1.6 cooled 6 melts of about 99 atoms (starting temperature 3900 to 4500 K) at 86 to 99 K/ps, with its pressure corrected to DFT's, to 45% of their starting temperature, and then to 300 K in a few ps. VASP, in r²SCAN+rVV10 without spin, then relaxed each glass's atoms and volume at 0 K. Springs kept the hot anions from pairing. So fast a quench leaves more disorder than a real glass has, and the composition may really crystallise or unmix.", "cell": "Number 2 of 6. One cell's values scatter about the glass's.", "atoms_in_the_cell": {"Ba": 10, "Nb": 8, "O": 64, "Si": 17}, "structure": {"method": "A learned potential's quench, last relaxed in r²SCAN+rVV10 by our DFT code.", "cubic_cell_side_angstrom": 11.671, "positions_angstrom": {"Ba": [[0.2, 3.58, 10.84], [10.24, 7.94, 10.84], [8.1, 6.91, 6.98], [1.63, 10.36, 5.95], [5.0, 0.09, 10.82], [10.12, 0.2, 11.56], [4.61, 4.35, 10.23], [6.97, 11.07, 6.66], [10.7, 3.01, 7.02], [6.12, 6.44, 2.69]], "Nb": [[4.35, 1.66, 7.68], [7.64, 2.38, 9.29], [0.4, 4.49, 3.38], [2.73, 5.68, 1.22], [9.08, 4.22, 1.54], [0.89, 7.88, 2.44], [5.83, 2.58, 2.18], [4.89, 10.35, 3.0]], "O": [[1.08, 0.38, 1.69], [11.17, 8.21, 5.93], [4.55, 5.5, 1.0], [0.63, 3.97, 5.04], [8.93, 6.31, 9.27], [3.12, 1.82, 9.4], [7.25, 3.97, 1.78], [1.58, 6.95, 9.05], [8.85, 9.39, 6.4], [0.45, 4.62, 8.54], [4.69, 1.22, 5.83], [10.19, 5.71, 6.14], [3.96, 5.26, 5.29], [5.28, 6.28, 7.23], [9.42, 3.57, 9.42], [8.08, 1.81, 7.64], [10.61, 10.26, 4.45], [0.7, 5.84, 1.76], [2.59, 7.53, 1.49], [10.26, 4.09, 3.06], [1.12, 6.36, 6.54], [1.78, 11.19, 8.67], [2.29, 4.95, 11.29], [9.41, 5.23, 11.54], [5.72, 2.2, 9.2], [2.04, 11.25, 11.24], [6.19, 10.35, 1.3], [9.16, 8.02, 4.23], [1.54, 8.69, 3.84], [4.92, 0.01, 8.19], [0.13, 6.46, 4.06], [4.36, 7.29, 9.48], [11.11, 1.03, 3.54], [6.19, 8.67, 7.76], [4.64, 1.33, 3.08], [4.93, 8.65, 3.39], [8.5, 9.8, 11.5], [5.13, 4.01, 3.33], [8.74, 6.12, 2.42], [2.65, 4.85, 3.08], [2.04, 0.81, 4.09], [10.58, 8.05, 1.95], [3.42, 8.34, 7.58], [0.39, 1.71, 9.14], [1.02, 2.84, 2.43], [5.19, 2.36, 0.54], [2.48, 9.12, 10.04], [3.24, 2.77, 4.66], [2.41, 1.42, 7.12], [11.55, 10.02, 10.17], [7.35, 1.5, 2.63], [7.21, 4.34, 10.09], [7.9, 8.44, 2.0], [7.93, 1.03, 10.45], [9.76, 2.74, 0.78], [3.9, 11.05, 4.46], [11.09, 0.52, 6.16], [2.99, 5.16, 7.85], [4.92, 3.62, 7.24], [8.62, 10.97, 2.16], [3.44, 10.65, 1.67], [0.95, 9.49, 1.25], [8.81, 0.48, 4.59], [6.61, 10.96, 3.92]], "Si": [[1.79, 1.19, 8.63], [3.7, 1.15, 4.47], [4.95, 7.73, 7.95], [9.19, 7.63, 2.66], [3.71, 4.16, 4.12], [0.94, 1.33, 3.01], [4.27, 5.02, 6.86], [1.41, 10.36, 10.02], [8.73, 4.93, 10.04], [11.43, 6.59, 5.68], [2.87, 7.91, 9.1], [10.44, 0.2, 4.77], [7.75, 9.89, 1.22], [1.92, 10.78, 1.14], [9.91, 9.04, 5.29], [7.85, 0.14, 3.33], [1.44, 5.69, 7.97]]}}, "density": {"method": "The volume that VASP's r²SCAN+rVV10 gave after the learned potential's quench.", "known_error": "It was 4% from the measured density (root mean square) in 45 oxide glasses and dense films.", "g_per_cm3": 3.78}, "thermal_conductivity": {"method": "Calculated by the harmonic theory of Allen and Feldman, in r²SCAN+rVV10 without spin, by our plane-wave PAW DFT code. That relaxed the cell's atoms again at its volume, to 0.003 eV/Å, and found its force constants by perturbation theory, at 500 eV and Γ. They were interpolated to 4×4×4 wavevectors, with the long-ranged forces of the Born charges. A mode's diffusivity sums its couplings to the others by the heat flux, and we gave that sum's delta function a Gaussian's standard deviation of 1.2 meV, which is four spacings of the lower half of the modes. The modes have Bose–Einstein statistics, and the structure is frozen at every temperature. Anharmonicity, the long free paths of sound waves, any electrons' heat and a film's interfaces are left out.", "known_error": "It usually reads low, and it failed its check on films. For about 55 bulk oxide glasses at room temperature, it gave a median 0.8 of the measured value, and 0.65 to 1.1 for eight in ten. About a quarter of those were measured as diffusivities, which we multiplied by our own heat capacities. For 19 oxide and nitride films the median was 0.8 too, but that range was 0.5 to 1.6, and it predicted the changes between one laboratory's films no better than assuming none. In–Zn and In–Ga–Zn oxides read 0.45 to 0.75, and no oxide of Hf or Zr could be checked. Other temperatures are nearly unchecked, and the cold values can be much lower still, as Si₃N₄'s was at 100 K.", "at_300_k_w_per_m_k": 0.52, "along_x_y_and_z_at_300_k_w_per_m_k": [0.505, 0.619, 0.435], "by_temperature_w_per_m_k": {"100 K": 0.305, "150 K": 0.389, "200 K": 0.446, "250 K": 0.488, "300 K": 0.52, "400 K": 0.564, "500 K": 0.591, "600 K": 0.608}}, "dielectric_response": {"method": "Perturbation theory in r²SCAN+rVV10 by our DFT code, on a shifted 2×2×2 mesh, with the ions' part from the harmonic modes at Γ. One soft mode can dominate that part in a cell.", "known_error": "These weren't themselves checked against measurements. In 356 oxide cells both constants were a median 2% above those of a method in VASP, whose static constant erred by about 25% against measured oxides. That one was 1.6 to 1.8 times too high for five of nine films with much La or Zr, and only 0.4 to 0.6 of the four highest measured constants, those of Nb₂O₅, SrTa₂O₆, LaLuO₃ and a bismuth borate.", "electronic_dielectric_constant": 2.89, "static_dielectric_constant": 8.61, "mean_born_charges_e": {"Ba": 2.73, "Nb": 4.72, "O": -1.88, "Si": 3.27}}, "run_times": ["r²SCAN+rVV10 relaxation, perturbation theory with a field and Allen–Feldman sums in our DFT code (99 atoms): 620 s on 16 vCPUs (AMD EPYC)."]}